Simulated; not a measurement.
{"material": "amorphous AlN", "defect": "interstitial K", "method": "These results are calculated by density functional theory, in the hybrid HSE06 unless a key names another functional. The film is modelled by 6 periodic cells, with no surface, which were chosen from 12 for a low energy and a wide gap. First the learned potential PET-MAD-S 1.6 quenched them from the melt at about 100 K/ps, with springs to keep hot anions from pairing. r²SCAN then aged each by keeping whichever of over 100 local disturbances lowered it, and r²SCAN+rVV10 relaxed it to zero stress. Plain r²SCAN then relaxed its atoms once more. Each site is a random hollow of a cell. The film only relaxes about the defect, and isn't melted or annealed with it, so an impurity that was there during growth may be bonded otherwise. The search can move the defect by a bond or more, and to another place at each charge. Our plane-wave PAW DFT code relaxed each charge at fixed volume and spin, first in r²SCAN (500 eV) from distorted starts and from the neighbouring charges' structures, and then in HSE06 (450 eV) from the best of those, at the k-point (¼, ¼, ¼), with Γ too for the band edges. Spin–orbit coupling and zero-point motion are left out. Charged cells have Kumagai and Oba's correction, and vertical levels that of Gake et al., both in our own code, with the film's dielectric constants from perturbation theory in r²SCAN, at Γ in one to three of its cells.", "known_error": "In our tests, mostly on vacancies, H and main-group guests in oxides and nitrides, a site's thermodynamic level in HSE06 moved by 0.05 eV in VASP at the same structures (root mean square), by 0.2 in a cell four times as large, and by 0.2 with 60% more starts, which moved a mean of six sites by 0.1. Most hardly moved, and a few by 1 eV or more. Those starts moved HSE06's vertical levels by 0.4 eV, and formation energies in both HSE06 and r²SCAN by 0.2, apart from two sites in Si₃N₄. Where we compared them, HSE06's gaps of such cells lay from about 1.5 eV under measured ones (SiO₂ and AlN) to about 1 over (Nb₂O₅), so whether a level near an edge is in a real film's gap isn't settled.", "check_against_measurements": "We found no measured level of an identified defect in an amorphous nitride. In HSE06, eleven vertical levels in amorphous oxides were 0.9 eV from measured absorption, photoemission and detrapping energies (root mean square), which misses our bar of 0.6, though an absorption also has the attraction that these leave out. The error in a change was 1.2 eV, against 2.1 for predicting none. HSE06's thermodynamic levels in two silicate glasses failed against redox potentials in melts: under 80% of pairs were in order, and changes were worse than predicting none. A melt compensates each charge and these cells don't, and the errors follow the defect's charge, by about 1 eV for each unit.", "definitions": "A level is the Fermi level at which two relaxed charges are equal in energy, whatever barrier lies between them. A vertical level keeps the atoms of its first charge, and has no attraction between electron and hole. Each method's edges are its own highest filled and lowest empty levels of the same cell with nothing added. They can be tail states, and they and the film's own traps can lie on the miscoordinated atoms that a fast quench leaves. U is the level at which a charge gains an electron less that at which it loses one. It is given only at sites where every carrier is on or beside the defect, and the spin on the K changes in both steps with no bond between anions made or broken, so its mean needn't be the difference of the mean levels. A carrier counts as spread if under about half of it lies in a sphere of 15 atoms' volume. So small a cell can't hold a shallow, hydrogen-like state. A state with no unpaired electron is spin-restricted. Each method has its own state of each charge, which is the lowest that it found, except that one with a spread carrier has to be 0.7 eV lower to count, and one with a carrier trapped elsewhere 0.5 eV. Charges that weren't tried can be lower, as the film itself can trap further carriers. A bond is any contact within 0.45 Å of the covalent radii's sum that no third atom bridges at over 80°. Formation energies have the Fermi level at the method's own valence edge, and exchange atoms with bcc K. They leave out what the glass itself gained, where undoing the defect shows a gain. If the K held all the change, its formal valence would be the charge. An atom's spin or share is that in its Voronoi cell.", "charges_tried": ["+1", "0"], "site": "5 of 6", "place_angstrom": [5.81, 3.08, 6.71], "the_host_cells_atoms_by_number_of_bonds_in_r2scan": {"Al": {"3": 2, "4": 50, "5": 2}, "N": {"3": 3, "4": 48, "5": 3}}, "structure_before_relaxing_made_from_the_r2scan_host": {"lattice_angstrom": [[10.479, -0.015, 0.032], [-0.015, 10.631, 0.062], [0.032, 0.062, 10.522]], "positions_angstrom": {"Al1": [3.15, 1.69, 5.89], "Al2": [1.75, 6.84, 5.74], "Al3": [10.29, 4.78, 3.6], "Al4": [6.52, 10.63, 10.24], "Al5": [8.08, 7.09, 2.48], "Al6": [2.25, 2.77, 8.8], "Al7": [0.48, 4.71, 6.62], "Al8": [5.97, 8.87, 3.47], "Al9": [9.98, 8.97, 7.02], "Al10": [8.47, 1.55, 9.95], "Al11": [3.83, 9.45, 5.52], "Al12": [2.97, 8.74, 2.9], "Al13": [4.85, 1.46, 7.86], "Al14": [4.55, 6.6, 1.9], "Al15": [8.0, 0.51, 7.07], "Al16": [7.97, 5.59, 5.41], "Al17": [8.32, 9.63, 1.28], "Al18": [0.63, 9.84, 2.33], "Al19": [9.01, 6.24, 8.34], "Al20": [2.17, 10.35, 8.19], "Al21": [5.87, 0.84, 5.16], "Al22": [10.29, 8.22, 10.36], "Al23": [2.81, 4.69, 3.76], "Al24": [1.4, 5.69, 9.27], "Al25": [7.61, 2.98, 6.95], "Al26": [4.69, 9.55, 8.3], "Al27": [9.5, 5.53, 0.59], "Al28": [3.67, 4.59, 6.86], "Al29": [9.61, 3.19, 1.52], "Al30": [6.46, 1.45, 2.33], "Al31": [1.29, 6.65, 1.68], "Al32": [5.45, 3.51, 4.5], "Al33": [6.77, 8.62, 6.18], "Al34": [7.8, 8.93, 8.92], "Al35": [0.27, 1.67, 6.6], "Al36": [8.44, 10.18, 4.32], "Al37": [1.11, 10.14, 5.19], "Al38": [10.3, 7.6, 4.13], "Al39": [8.29, 2.49, 4.54], "Al40": [2.15, 4.25, 1.29], "Al41": [4.29, 5.2, 9.83], "Al42": [3.2, 1.28, 3.08], "Al43": [3.3, 7.14, 7.7], "Al44": [6.4, 7.1, 0.09], "Al45": [0.46, 1.57, 3.57], "Al46": [6.67, 4.56, 1.71], "Al47": [0.76, 0.87, 0.32], "Al48": [4.6, 3.0, 1.59], "Al49": [9.87, 3.48, 9.01], "Al50": [4.78, 6.69, 4.98], "Al51": [6.12, 6.61, 7.74], "Al52": [3.08, 8.1, 10.41], "Al53": [7.17, 4.3, 9.81], "Al54": [3.65, 0.27, 0.32], "N55": [0.52, 8.19, 5.66], "N56": [8.35, 9.56, 6.15], "N57": [5.46, 4.02, 0.19], "N58": [6.38, 1.46, 6.85], "N59": [1.44, 0.96, 2.08], "N60": [7.03, 8.83, 0.12], "N61": [2.55, 4.32, 9.96], "N62": [4.51, 6.86, 0.05], "N63": [4.45, 1.88, 4.63], "N64": [1.21, 5.18, 4.79], "N65": [0.7, 3.12, 7.72], "N66": [4.61, 1.12, 1.71], "N67": [10.1, 2.3, 10.51], "N68": [3.46, 7.63, 5.92], "N69": [1.12, 8.05, 2.85], "N70": [10.17, 9.85, 0.72], "N71": [7.52, 0.82, 0.94], "N72": [9.23, 7.23, 1.07], "N73": [8.23, 4.23, 0.87], "N74": [10.2, 10.42, 3.93], "N75": [2.76, 10.07, 4.18], "N76": [8.03, 3.07, 8.78], "N77": [2.99, 3.21, 2.56], "N78": [7.16, 3.85, 5.32], "N79": [7.3, 1.01, 3.95], "N80": [6.04, 3.28, 2.76], "N81": [4.96, 0.36, 9.4], "N82": [1.91, 5.82, 7.39], "N83": [6.17, 8.52, 7.93], "N84": [3.09, 8.7, 8.66], "N85": [1.46, 1.66, 5.15], "N86": [6.47, 6.35, 1.88], "N87": [8.98, 1.88, 6.21], "N88": [9.02, 6.21, 3.88], "N89": [6.53, 6.78, 5.82], "N90": [3.71, 0.08, 6.93], "N91": [3.1, 9.31, 1.16], "N92": [3.58, 2.82, 7.44], "N93": [2.9, 5.79, 2.19], "N94": [2.22, 0.99, 9.6], "N95": [9.24, 5.37, 6.74], "N96": [5.63, 9.62, 5.1], "N97": [1.43, 7.2, 10.4], "N98": [7.24, 6.08, 9.14], "N99": [9.44, 8.08, 8.59], "N100": [7.76, 8.91, 3.01], "N101": [4.2, 4.88, 5.02], "N102": [8.02, 0.14, 8.86], "N103": [0.66, 10.47, 7.12], "N104": [4.56, 7.74, 3.34], "N105": [0.38, 4.84, 1.72], "N106": [4.53, 5.74, 8.02], "N107": [10.12, 5.24, 9.42], "N108": [9.69, 2.97, 3.39], "K109": [5.81, 3.08, 6.71]}}, "gap_in_hse06_ev": 3.39, "gap_in_r2scan_ev": 2.66, "levels": [{"charges": "+1/0", "above_valence_edge_in_hse06_ev": 2.79, "below_conduction_edge_in_hse06_ev": 0.6, "above_valence_edge_in_r2scan_ev": 2.18, "notes_on_hse06": ["Here a carrier lies mainly on the film's atoms beyond the defect's first neighbours at charge 0, in a trap that the film has anyway or that the defect made."]}], "states_in_hse06": [{"charge": "+1", "unpaired_electrons": 0, "lowest_of_the_charges_tried_at_fermi_levels": "below 2.79 eV", "formation_energy_in_r2scan_ev": 0.79, "correction_included_in_hse06_ev": 0.39, "bonds_of_the_added_K": "N at 2.53, N at 2.57, N at 2.58, N at 2.62, N at 2.63, Al at 2.75 Å", "unpaired_electrons_tried_in_either_method": [0], "starts": {"HSE06": 1, "r²SCAN": 7}, "largest_force_ev_per_angstrom": 0.014, "relaxed_positions_of_atoms_that_moved_over_0.15_angstrom": {"Al13": [4.73, 1.31, 7.82], "Al15": [7.91, 0.67, 7.07], "Al25": [8.39, 3.46, 6.88], "Al28": [3.46, 4.66, 6.84], "Al38": [10.23, 7.79, 4.09], "Al49": [9.97, 3.48, 9.14], "N58": [6.24, 1.31, 6.84], "N95": [9.18, 5.21, 6.75], "K109": [5.9, 3.76, 7.56]}}, {"charge": "0", "unpaired_electrons": 1, "carriers": "some trapped elsewhere in the film", "lowest_of_the_charges_tried_at_fermi_levels": "above 2.79 eV", "formation_energy_in_r2scan_ev": 2.97, "bonds_of_the_added_K": "N at 2.54, N at 2.56, N at 2.57, N at 2.62, N at 2.63, N at 3.06 Å", "atoms_with_most_spin": [{"atom": "Al8", "spin": 0.47, "from_the_added_atom_angstrom": 6.8, "bonds": "N at 1.87, N at 1.89, N at 1.97 Å"}, {"atom": "Al30", "spin": 0.1, "from_the_added_atom_angstrom": 5.8, "bonds": "N at 1.87, N at 1.90, N at 1.96, N at 2.00 Å"}], "unpaired_electrons_tried_in_either_method": [1], "starts": {"HSE06": 2, "r²SCAN": 12}, "largest_force_ev_per_angstrom": 0.018, "relaxed_positions_of_atoms_that_moved_over_0.15_angstrom": {"Al8": [5.94, 9.07, 3.32], "Al13": [4.74, 1.3, 7.83], "Al15": [7.9, 0.66, 7.08], "Al25": [8.39, 3.45, 6.88], "Al28": [3.46, 4.67, 6.82], "Al30": [6.37, 1.31, 2.34], "Al38": [10.14, 7.83, 4.05], "Al49": [9.96, 3.47, 9.14], "N58": [6.24, 1.32, 6.85], "N95": [9.18, 5.2, 6.75], "K109": [5.9, 3.78, 7.55]}}]}